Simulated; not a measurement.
{"formula": "CaGa2As2", "space_group": "R-3m", "property": "point defect", "of": {"defect": "Si on As's site"}, "method": {"name": "HSE06 supercell at one k-point, with the atoms held where r²SCAN left them after a search in PBEsol, and corrected for its size", "program": "VASP 6.6.1, with our DFT code for the band gap and the permittivities, and pydefect 0.10.1 for the correction", "known_error": "Only two deep acceptors' levels were checked, which were 0.06 and 0.13 eV deeper than measured."}, "notes": ["Charges from +1 to −1 were calculated, in a supercell of 50 atoms whose images lie 10.3 Å apart. There, at one mean-value k-point, away from Γ, VASP relaxed eight defect structures with PBEsol, and then, with r²SCAN, the best at each charge that the defect held. A relaxation stops, often at its first step in the second functional, once it is predicted to gain under 4 meV more in the first or 8 meV in the second, and that gain is counted. One that runs out of steps may have up to 50 meV left. The size correction (after Kumagai and Oba) uses a static permittivity of 16.5 to 19.5 by axis, from our DFT code's perturbation theory with r²SCAN. That functional gives this crystal a direct gap of only 0.23 eV, so the permittivity is a rough one, from a coarse k-mesh that avoids the points of high symmetry.", "A shallow level's depth isn't the hybrid's own, since the model takes its mass and permittivity from the study in r²SCAN."], "caution": "Some of these results are doubtful; see the notes after them.", "values": {"host_band_gap_eV": 0.4, "stable_charges": [0, -1], "transition_levels": [{"charges": "0/-1", "above_valence_band_eV": 0.0, "below_conduction_band_eV": 0.4, "kind": "shallow acceptor"}]}, "structure": {"cell": {"a": 3.987, "c": 24.966}, "sites": [["Ca", "3a", 0, 0, 0], ["Ga", "6c", 0, 0, 0.4513], ["As", "6c", 0, 0, 0.2564]], "relaxed_in": "r²SCAN", "starting_structure": "a calculated one from the Materials Project"}, "ground_state": {"method": "r²SCAN", "program": "our DFT code", "energy_above_hull_meV_per_atom": 0, "magnetic_order": "none"}, "notes_on_the_results": {"notes": ["VASP then ran HSE06 on two of the defect's structures and on the perfect cell, with the atoms held. Those are the states that were stable in r²SCAN or might become so, and the hybrid hasn't tested any other charge. The valence-band top is the perfect cell's highest level, moved by r²SCAN's step from its k-point to the true top, and the gap of 0.4 eV is HSE06's by our DFT code.", "As the Fermi level rises through the gap, the defect's charge goes from 0 to −1. (0/−1) is shallow: no deeper state of its hole was found, and a hydrogen-like model with a calculated band mass of 0.13 free-electron masses binds it by under 0.01 eV. No positive state was found to be stable in the gap.", "Counting from the valence-band top, the study from r²SCAN's energies, in the same gap, has (0/−1) shallow, under 0.01 eV from the valence-band top by a hydrogen-like model.", "At a charge of −1, it has 3 Ga at 2.43 Å and 3 Ca at 2.95 Å, where As had 3 Ga at 2.52 Å and 3 Ca at 3.00 Å.", "With so narrow a gap in r²SCAN the bands are far from parabolic, so the band mass is rough, and so is a shallow level's depth. Only the nearest neighbours are listed, so longer bonds may be left out.", "Another form of this crystal is 2 meV per atom lower, so this one may be unstable to a distortion that this supercell can't hold.", "The remaining notes are on the crystal's structure and ground state.", "In r²SCAN, a gap as narrow as this crystal's is often half the real one, or less."]}, "run_times": {"this_property": ["Our DFT code, r²SCAN single point (5 atoms, 100 k-points): 5 s on 4 vCPUs (Intel Xeon 6975P-C).", "Our DFT code, HSE06 single point with band energies, 2 runs (5 atoms, 196 k-points, bands at 3 k-points): 32 to 47 s each on 16 vCPUs (AMD EPYC).", "Our DFT code, r²SCAN single point with band energies (5 atoms, 200 k-points, bands at 4 k-points): 8 s on 4 vCPUs (AMD EPYC 9R45).", "Our DFT code, r²SCAN DFPT permittivity and Born charges with their ground state (5 atoms, 100 k-points): 3.2 min on 4 vCPUs (Intel Xeon 6975P-C).", "Our DFT code, r²SCAN DFPT Γ-point phonons with their ground state (5 atoms, 100 k-points): 12 min on 4 vCPUs (AMD EPYC 7R32).", "pydefect, finite-size charge corrections, 8 runs: 3 s each on 4 vCPUs (AMD EPYC), summing to 24 s.", "Its runs, timed or not, include those on the perfect crystal, and the semilocal search for the defect's structures."]}}